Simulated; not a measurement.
{"formula": "CsReOF6", "space_group": "P2_1/c", "property": "dielectric response", "method": {"name": "r²SCAN perturbation theory, at 0 K", "program": "dft", "known_error": "In our tests against measurements, in r²SCAN, electronic permittivities under 5, in transition metals' compounds, were typically 10% off (4 crystals), and static ones under 20 were 4% off (85, mostly measured at room temperature)."}, "notes": ["The indices and the reflectance, at normal incidence, hold well below the gap and above the vibrations, and the polarisability is by Clausius and Mossotti's relation. A single permittivity is a mean over directions, and the single index and the reflectance follow from the mean electronic permittivity. The principal indices are listed lowest first, and the birefringence is their spread.", "Tensors have x along a and y in the plane of a and b, and a Born tensor is that of the atom at its site's listed position, with a row for each direction of the field. An element's sites are numbered in the structure's order.", "The listed frequencies are harmonic, at Γ and transverse, with each degenerate set given once. Stability away from Γ wasn't calculated.", "The values leave out spin–orbit coupling.", "The remaining notes are on the crystal's structure and ground state.", "The gap of a halide in r²SCAN is typically 25 to 35% too narrow, by our tests.", "With spin–orbit coupling a gap in r²SCAN is usually too narrow, so it needn't be nearer the real one than the gap without."], "caution": "Some of these results are doubtful; see the notes after them.", "structure": {"cell": {"a": 8, "b": 7.17, "c": 10.706, "beta": 92.62}, "sites": [["Cs", "4e", 0.2134, 0.2325, 0.496], ["Re", "4e", 0.2809, 0.7069, 0.7464], ["O", "4e", 0.4195, 0.7335, 0.6349], ["F", "4e", 0.1095, 0.6123, 0.6328], ["F", "4e", 0.1239, 0.6673, 0.8754], ["F", "4e", 0.1435, 0.5901, 0.1915], ["F", "4e", 0.2949, 0.0606, 0.2437], ["F", "4e", 0.3502, 0.579, 0.3393], ["F", "4e", 0.4456, 0.6299, 0.87]], "relaxed_in": "r²SCAN", "starting_structure": "a calculated one from the Materials Project"}, "values": {"static_permittivity": 6.08, "electronic_permittivity": 2.34, "ionic_permittivity": 3.74, "refractive_index": 1.53, "principal_refractive_indices": [1.525, 1.529, 1.532], "birefringence": 0.007, "reflectance_below_the_gap": 0.044, "electronic_polarisability_Å3_per_formula_unit": 11.3, "static_permittivity_tensor": [[5.67, 0, 1.31], [0, 5.78, 0], [1.31, 0, 6.78]], "electronic_permittivity_tensor": [[2.34, 0, -0.01], [0, 2.34, 0], [-0.01, 0, 2.33]], "born_charges_e": [{"site": "Cs", "mean": 1.43, "tensor": [[1.45, -0.04, 0.01], [0.01, 1.37, 0.1], [-0.05, 0.07, 1.46]]}, {"site": "Re", "mean": 4.85, "tensor": [[4.75, -0.03, 0.11], [0.08, 4.99, -0.05], [0.21, -0.03, 4.8]]}, {"site": "O", "mean": -0.91, "tensor": [[-1.11, -0.07, 0.6], [-0.12, -0.51, 0.12], [0.58, 0.09, -1.11]]}, {"site": "F1", "mean": -0.86, "tensor": [[-1.06, -0.28, -0.58], [-0.28, -0.56, -0.31], [-0.59, -0.31, -0.97]]}, {"site": "F2", "mean": -1.14, "tensor": [[-1.35, -0.13, 0.75], [-0.16, -0.7, 0.2], [0.72, 0.18, -1.36]]}, {"site": "F3", "mean": -0.82, "tensor": [[-0.78, -0.55, -0.22], [-0.52, -1.14, -0.38], [-0.21, -0.38, -0.54]]}, {"site": "F4", "mean": -0.88, "tensor": [[-0.4, -0.12, 0.04], [-0.05, -1.69, 0.02], [0.05, 0.05, -0.53]]}, {"site": "F5", "mean": -0.82, "tensor": [[-0.48, 0.33, -0.15], [0.28, -1.27, 0.6], [-0.1, 0.53, -0.72]]}, {"site": "F6", "mean": -0.85, "tensor": [[-1.02, 0.23, -0.56], [0.22, -0.48, 0.27], [-0.6, 0.24, -1.04]]}], "infrared_active_frequencies_cm-1": [25, 26, 42, 44, 50, 52, 53, 54, 62, 65, 74, 78, 79, 84, 88, 135, 143, 156, 156, 202, 208, 209, 211, 304, 316, 338, 338, 343, 345, 348, 351, 354, 355, 434, 444, 445, 450, 529, 529, 539, 541, 546, 549, 588, 591, 601, 601, 656, 656, 1037, 1039], "permittivity_that_each_adds": [0.02, 1.01, 0.2, 0.02, 0.11, 0.12, 0.08, 0.04, 0.48, 0.31, 0.0, 0.22, 0.1, 0.2, 0.01, 0.0, 0.0, 0.0, 0.0, 0.09, 0.0, 0.01, 0.08, 0.07, 0.0, 0.04, 0.07, 0.04, 0.02, 0.01, 0.01, 0.0, 0.0, 0.0, 0.0, 0.0, 0.0, 0.0, 0.0, 0.02, 0.0, 0.06, 0.0, 0.12, 0.13, 0.0, 0.0, 0.0, 0.02, 0.02, 0.0], "other_optical_frequencies_cm-1": [21, 24, 33, 33, 35, 41, 42, 49, 51, 57, 57, 58, 67, 73, 74, 75, 82, 85, 135, 144, 155, 157, 203, 207, 207, 212, 309, 310, 339, 340, 343, 346, 348, 350, 354, 358, 436, 443, 448, 451, 529, 530, 541, 541, 544, 553, 589, 603, 605, 616, 656, 665, 1037, 1045], "highest_polar_longitudinal_frequency_cm-1": 1052}, "ground_state": {"method": "r²SCAN", "program": "dft", "energy_above_hull_meV_per_atom": 0, "magnetic_order": "none"}, "notes_on_the_results": {"notes": ["Of the 3.74 that the ions add to the mean permittivity, 1.01 comes from the vibration at 26 cm⁻¹ (kinetic energy 53% F and 39% Cs), 0.48 from that at 62 cm⁻¹ (51% Cs, 28% F and 14% Re) and 0.31 from that at 65 cm⁻¹ (55% F, 27% Cs and 17% Re). The polar vibrations' mean frequency, weighted by what each adds and taken over inverse squares, is 43 cm⁻¹.", "The lowest optical vibration's kinetic energy is 54% F and 35% Re, and the highest one's 92% O.", "The lowest vibration at Γ, at 21 cm⁻¹, is too near zero to tell whether the crystal would distort.", "The structure's symmetry forbids piezoelectricity.", "The remaining notes are on the crystal's structure and ground state.", "The crystal's relaxation moved far from the starting structure.", "The ground state's band edges weren't searched for again with spin–orbit coupling, so its gap with that may be too wide."]}, "run_times": {"this_property": ["r²SCAN DFPT Γ-point phonons, permittivity and Born charges with their ground state (36 atoms, 18 k-points, further k-points of its own for the field's response): 2.6 min on 16 vCPUs (Intel Xeon)."]}}